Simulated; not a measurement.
{"formula": "Cs3SrMn2Br9", "space_group": "P-3m1", "property": "effective masses", "method": {"name": "r²SCAN+U+rVV10 without spin–orbit coupling or phonons, as the bare bands' conductivity masses, averaged over each edge's carriers at 300 K", "program": "The DFT code and BoltzTraP2 26.3.1"}, "notes": ["A carrier's mass is the harmonic mean over directions.", "The distance to the next band is the least at one k-point, among the states within 0.1 eV of the edge.", "Spin–orbit coupling splits a degenerate valence top, and can make the holes' density-of-states mass lighter.", "The moments are held in their order, which a real crystal may have lost at 300 K. Another order, even of nearly the same energy, can halve or double a heavy mass.", "These masses can depend strongly on the U, and with the same U two codes differed by a quarter in one of our tests. Real carriers in such a crystal may hop as small polarons, which are left out.", "The remaining notes are on the crystal's structure and ground state.", "In our tests on five chlorides and bromides, the gap in r²SCAN with a U was up to 1.5 eV too narrow.", "r²SCAN+U+rVV10 can choose the wrong magnetic order, or give one to a crystal that really has none."], "caution": "Some of these results are doubtful; see the notes after them.", "values": {"electron_mass_mₑ": 0.45, "electron_masses_by_direction_mₑ": {"in the ab plane": 0.45, "along c": 0.47}, "electron_density_of_states_mass_mₑ": 0.41, "effective_density_of_conduction_states_at_300_K_per_cm3": 6.5e+18, "conduction_bottom_at": "Γ", "distance_to_the_next_conduction_band_of_its_spin_eV": 0.14, "hole_mass_mₑ": 3.5, "hole_masses_by_direction_mₑ": {"in the ab plane": 2.8, "along c": 7.0}, "hole_density_of_states_mass_mₑ": 7.0, "effective_density_of_valence_states_at_300_K_per_cm3": 4.7e+20, "valence_top_at": "A", "distance_to_the_next_valence_band_of_its_spin_eV": 0.0}, "structure": {"cell": {"a": 7.819, "c": 9.635}, "sites": [["Cs", "1a", 0, 0, 0], ["Cs", "2d", "1/3", "2/3", 0.3267], ["Sr", "1b", 0, 0, 0.5], ["Mn", "2d", "1/3", "2/3", 0.8448], ["Br", "3e", 0.5, 0, 0], ["Br", "6i", 0.1751, 0.8249, 0.6812]], "relaxed_in": "r²SCAN+U+rVV10 (U = 1.7 eV on Mn)", "starting_structure": "a calculated one from the Alexandria database"}, "ground_state": {"method": "r²SCAN+U+rVV10", "program": "dft", "energy_above_hull_meV_per_atom": 29, "magnetic_order": "antiferromagnetic"}, "notes_on_the_results": {"notes": ["Two bands of one spin meet at the valence top, to within 5 meV."], "on_the_method": {"known_error": "We have no test on magnets or on bands as narrow as its holes', whose masses depend strongly on the functional and the U, and whose real carriers often hop as small polarons."}}, "run_times": {"this_property": ["r²SCAN+U+rVV10 single point with band energies, 5 runs (15 atoms, 100 k-points, spin-polarised): from 23 s (bands at 20 k-points) to 2.0 min (bands at 72 k-points) on 16 vCPUs, summing to 6.7 min.", "BoltzTraP2, band interpolation and Boltzmann transport (15 atoms, 26 bands, 184 irreducible k-points): 7 s on 4 vCPUs (AMD EPYC).", "Together these used 1.8 vCPU-hours."]}}